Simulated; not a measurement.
{"formula": "MgZrRh2", "space_group": "Fm-3m", "property": "Bader charges", "method": {"name": "r²SCAN, with Bader's analysis of the density", "program": "our DFT code", "known_error": "In our tests on over 100 crystals, our DFT code's and VASP's mean charges of an element differed by 0.01 e in the median, and by about 0.3 e at most, in perchlorates, where our DFT code's match a calculation with all the electrons."}, "notes": ["A Bader charge is not an oxidation state: in a salt it's usually smaller, and in an alloy it also counts how the atoms share the space.", "Our own script averages the atoms' charges, and gives any maximum of the density on a bond between two like atoms of a non-metal or metalloid to those atoms.", "Electrons between the atoms, as in an electride, count as an atom's unless the density has a maximum there."], "structure": {"cell": {"a": 6.367}, "sites": [["Mg", "4a", 0, 0, 0], ["Zr", "4b", 0.5, 0.5, 0.5], ["Rh", "8c", 0.25, 0.25, 0.25]], "relaxed_in": "r²SCAN", "starting_structure": "a calculated one from the Open Quantum Materials Database"}, "values": {"mean_charges_e": {"Mg": 1.58, "Zr": 1.66, "Rh": -1.62}, "mean_basin_volumes_Å3": {"Mg": 5.3, "Zr": 12.9, "Rh": 23.2}}, "ground_state": {"method": "r²SCAN", "program": "our DFT code", "energy_above_hull_meV_per_atom": 0, "magnetic_order": "none"}, "run_times": {"this_property": ["Our DFT code, r²SCAN single point with Bader charges (4 atoms, 15×15×15 k-mesh): 9 s on 4 vCPUs (AMD EPYC)."]}}